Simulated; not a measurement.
{"formula": "LiYW2O8", "space_group": "P2/c", "property": "surface energy and band edges", "of": {"face": "(0 1 1)", "termination": "half a plane of Li2O2, with O at 0.15 Å beneath it as cut"}, "method": {"name": "r²SCAN on a slab, with HSE06 for the band edges that are marked so", "program": "dft", "known_error": "In our tests on ten faces, ionisation energies were on average 0.4 eV off in HSE06 and 0.8 in r²SCAN, and up to 1.1 and 1.7 too low (MgO), and seven faces' affinities 0.3 and 0.4 eV off on average, and up to 0.9 and 1.2; the surface energy is untested."}, "notes": ["The cut leaves half of one plane on each side, and a face that ends in a whole plane can have very different values.", "The cut breaks 6.9 W–O (1.84 to 2.08 Å), 3.5 Li–O (2.09 Å) and 3.5 Y–O (2.36 Å) bonds per nm², besides 6.9 Li–O (2.77 Å) contacts, for the two new faces together.", "The slab is bare and stoichiometric. A learned potential (PET-OMat) chose its cut and starting positions, from which r²SCAN relaxed it, with its middle held. A reconstruction may have been missed.", "The values leave out spin–orbit coupling.", "The remaining notes are on the crystal's structure and ground state.", "In a wide-gap oxide of Ti, V, Nb, Ta, Mo or W, the gap in r²SCAN is typically 0 to 15% below the measured edge of absorption, by our tests."], "structure": {"cell": {"a": 4.973, "b": 5.891, "c": 10.895, "beta": 113.89}, "sites": [["Li", "2e", 0, 0.2466, 0.25], ["Y", "2f", 0.5, 0.8113, 0.25], ["W", "4g", 0.266, 0.3204, 0.018], ["O", "4g", 0.1489, 0.3923, 0.5954], ["O", "4g", 0.2256, 0.1309, 0.1363], ["O", "4g", 0.2861, 0.1334, 0.893], ["O", "4g", 0.3515, 0.4132, 0.387]], "relaxed_in": "r²SCAN", "starting_structure": "a calculated one from the Materials Project", "slab": {"atoms": 96, "thickness_A": 20.3, "surface_cell": {"a": 4.97, "b": 11.59, "gamma": 92.8}}}, "values": {"surface_energy_J_per_m2": 0.57, "ionisation_energy_eV": 7.99, "electron_affinity_eV": 3.94, "ionisation_energy_hse06_eV": 8.77, "electron_affinity_hse06_eV": 3.65, "gap_at_face_eV": 4.05, "tensile_surface_stress_averaged_over_directions_N_per_m": 1.3, "outer_atoms_move_out_from_slab_middle_A": {"O": 0.04, "Li": -0.15}}, "ground_state": {"method": "r²SCAN", "program": "dft", "energy_above_hull_meV_per_atom": 0, "magnetic_order": "none"}, "notes_on_the_results": {"notes": ["Another cut of this face gives 0.57 J/m²."]}, "run_times": {"this_property": ["The learned potential PET-OMat, first guess at the structure, which DFT may not use (24 atoms): 11 s on 4 vCPUs (AMD EPYC).", "The learned potential PET-OMat, screening and relaxations of candidate slabs, 4 runs: from 2.0 min (at most 128 atoms, 1 face) to 15 min (at most 128 atoms, 14 faces) on 16 vCPUs (AMD EPYC), summing to 25 min.", "r²SCAN relaxation in a fixed cell, 10 runs (cell with vacuum): from 17 s (48 atoms, 8 k-points, 6 steps) to 81 s (120 atoms, 6 k-points, 8 steps) on 16 vCPUs (AMD EPYC), summing to 7.6 min.", "r²SCAN single point, 14 runs (cell with vacuum): from 14 s (48 atoms, 15 k-points) to 63 s (120 atoms, 8 k-points) on 16 vCPUs (AMD EPYC), summing to 6.2 min.", "r²SCAN single point, 4 runs: from 11 s (24 atoms, 50 k-points) to 19 s (48 atoms, 6 k-points, cell with vacuum) on 4 vCPUs (AMD EPYC), summing to 55 s.", "r²SCAN single point with band energies, 5 runs (bands at 22 k-points, cell with vacuum): from 46 s (72 atoms, 15 k-points) to 83 s (120 atoms, 8 k-points) on 16 vCPUs (AMD EPYC), summing to 5.2 min.", "r²SCAN single point with band energies, 2 runs (24 atoms, bands at 1 k-point): 7 s (16 k-points) and 10 s (30 k-points) on 4 vCPUs (AMD EPYC).", "HSE06 single point with band energies (24 atoms, 16 k-points, bands at 2 k-points): 15 s on 16 vCPUs (AMD EPYC).", "HSE06 single point, 5 runs (6 k-points, cell with vacuum): from 48 s (48 atoms) to 2.2 min (72 atoms) on 16 vCPUs (AMD EPYC), summing to 9.2 min.", "Together these used 14 vCPU-hours.", "These runs were for 5 cuts of its faces together."]}}